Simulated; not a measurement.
{"formula": "KPt4Ge4", "space_group": "I422", "property": "Bader charges", "method": {"name": "r²SCAN, with Bader's analysis of the density", "program": "our DFT code", "known_error": "In our tests on over 100 crystals, our DFT code's and VASP's mean charges of an element differed by 0.01 e in the median, and by about 0.3 e at most, in perchlorates, where our DFT code's match a calculation with all the electrons."}, "notes": ["A Bader charge is not an oxidation state: in a salt it's usually smaller, and in an alloy it also counts how the atoms share the space.", "Our own script averages the atoms' charges, and gives any maximum of the density on a bond between two like atoms of a non-metal or metalloid to those atoms.", "Electrons between the atoms, as in an electride, count as an atom's unless the density has a maximum there.", "The values leave out spin–orbit coupling."], "values": {"mean_charges_e": {"K": 0.79, "Pt": -0.81, "Ge": 0.61}, "mean_basin_volumes_Å3": {"K": 20.2, "Pt": 24.9, "Ge": 14.6}}, "structure": {"cell": {"a": 8.633, "c": 4.787}, "sites": [["K", "2a", 0, 0, 0], ["Pt", "8j", 0.1739, 0.6739, 0.25], ["Ge", "8j", 0.3816, 0.8816, 0.25]], "relaxed_in": "r²SCAN", "starting_structure": "a calculated one, made by putting other elements into a structure from the Materials Project or the Crystallography Open Database and relaxing it with the learned potential PET-OMat"}, "ground_state": {"method": "r²SCAN", "program": "our DFT code", "energy_above_hull_meV_per_atom": 0, "magnetic_order": "none"}, "notes_on_the_results": {"notes": ["The remaining notes are on the crystal's structure and ground state.", "The crystal's relaxation began in space group I4 with 9 atoms in the primitive cell, and ended within 0.03 Å of the higher symmetry of space group I422."]}, "run_times": {"this_property": ["Our DFT code, r²SCAN single point with Bader charges (9 atoms, 648 k-points): 74 s on 4 vCPUs (Intel Xeon)."]}}